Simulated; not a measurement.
{"material": "amorphous B₀.₅Si₀.₅O₁.₀₇N₀.₄₆ on Ge", "family": "amorphous insulators on silicon, germanium and other cubic channels", "design": {"channel": "Ge", "host": "B", "guest": "Si", "share": 0.5, "nitrogen": 0.3}, "what": "one periodic stack of amorphous B₀.₅Si₀.₅O₁.₀₇N₀.₄₆ and Ge(001), with two interfaces", "formula": "B32Ge88N34O77Si32", "method": "A stack is periodic, with two abrupt interfaces on Ge(001), and has no native oxide, interlayer, hydrogen or fixed charge. The insulator has just enough extra anions to take the electrons of the faces' cut bonds. The insulator was melted and quenched between the faces by the learned potential PET-MAD, with every mass set to 25 u, under restraints that keep the channel whole, its back bonds free of anions, the anions apart and the film unpolarised. Then r²SCAN relaxed it for up to about eight steps at one k-point, with the channel's inner planes held, and lined up the two sides by the potentials at their atoms. The insulator's edges are medians over 6 cells of the glass alone, which PET-MAD quenched and r²SCAN relaxed. They are from PBE0 with 1/ε∞ of exact exchange, in one snapshot of PET-MAD's zero-point and 300 K vibrations. The channel's edges are HSE06's at r²SCAN's lattice, with the valence edge raised as spin–orbit coupling raises r²SCAN's. The code is our DFT code, but for the channel's lattice and spin–orbit shift and the glass's ε∞, which are VASP's.", "check_against_measurements": {"summary": "This method failed its check, against internal photoemission from one group on 12 channels and photoemission from seven groups on silicon. Between channels, a change in the insulator's conduction edge over the channel's valence edge was 0.68 eV off (root mean square), where 0.5 was allowed and predicting no change gives 0.70. A change of insulator was 0.69 eV off for electrons, against 0.64, and 0.87 for holes, against 0.92. Without silica, both were about twice as far off as predicting no change. Against internal photoemission, the conduction edges of insulators other than silica lay 0.5 eV too low on silicon, on average, and 0.5 eV too high on germanium. Barriers for holes were 0.7 eV too high on average, and Al₂O₃'s and HfO₂'s on silicon 0.9 to 2.3 eV too high. Nine of the alloy channels weren't compared, SiGe among them. The channel's gap, which the barrier for electrons subtracts, is unchecked, as are the density, the permittivity and the bonds.", "properties": {}}, "caveats": ["The potential feels no long-range field, and it sets where the ions near the interface end up, and so the interface's dipole. Melting eight pairs again in r²SCAN moved their mean barriers by up to 0.7 eV, and the standard errors leave that out.", "A stack has a gap if r²SCAN gives it over 0.3 eV at its one k-point. The others are averaged in, and the mean is unsound if they are the majority.", "By our own rule, a cell is partly crystallised if its cations' strongest Bragg peak is over half a perfect crystal's. Glassy ones have 0.15 to 0.4 of it, and some lie between.", "The hybrid's gaps of these glasses can miss those of real films by about 2 eV either way. Silica's is 9.9 eV against a measured 8.9 (Afanas'ev and Stesmans, 2000)."], "this_stack": {"electron_barrier_ev": null, "hole_barrier_ev": null, "r2scan_gap_at_one_k_point_ev": 0.052}, "mean_of_all_stacks": {"electron_barrier_ev": null, "hole_barrier_ev": null, "percent_with_a_gap": 0.0}, "partly_crystallised": false, "strongest_bragg_peak_of_the_cations": 0.131, "mean_atom_of_the_channel_faces": {"bonds_to_insulator_anions": 1.812, "bonds_to_insulator_cations": 0.125, "bonds_along_the_face": 0.375, "share_with_under_four_bonds": 0.062}, "largest_force_left_ev_angstrom": 0.107, "quench_ps": 13.8, "structure_from_learned_potential": {"lattice_angstrom": [[11.361, 0.0, 0.0], [0.0, 11.361, 0.0], [0.0, 0.0, 33.487]], "sites_fractional": [["Ge", 0.0609, 0.0302, 0.4162], ["Ge", 0.2202, 0.2016, 0.4277], ["Ge", 0.0037, 0.5031, 0.4133], ["Ge", 0.2279, 0.7148, 0.44], ["Ge", 0.5643, 0.0379, 0.4279], ["Ge", 0.7525, 0.1766, 0.4329], ["Ge", 0.5656, 0.5367, 0.426], ["Ge", 0.7824, 0.7324, 0.4267], ["Ge", 0.136, 0.3602, 0.382], ["Ge", 0.3908, 0.1225, 0.3859], ["Ge", 0.1519, 0.8591, 0.3818], ["Ge", 0.3852, 0.6336, 0.3865], ["Ge", 0.6494, 0.3615, 0.3894], ["Ge", 0.8916, 0.116, 0.3798], ["Ge", 0.6426, 0.8727, 0.387], ["Ge", 0.8858, 0.6309, 0.3725], ["Ge", 0.0021, 0.253, 0.3382], ["Ge", 0.262, 0.0011, 0.3403], ["Ge", 0.0107, 0.7619, 0.3368], ["Ge", 0.2596, 0.5003, 0.3422], ["Ge", 0.5066, 0.2563, 0.3428], ["Ge", 0.7549, 0.9971, 0.3399], ["Ge", 0.5051, 0.7557, 0.3415], ["Ge", 0.7508, 0.496, 0.3398], ["Ge", 0.125, 0.125, 0.2968], ["Ge", 0.375, 0.375, 0.2968], ["Ge", 0.125, 0.625, 0.2968], ["Ge", 0.375, 0.875, 0.2968], ["Ge", 0.625, 0.125, 0.2968], ["Ge", 0.875, 0.375, 0.2968], ["Ge", 0.625, 0.625, 0.2968], ["Ge", 0.875, 0.875, 0.2968], ["Ge", 0.0, 0.0, 0.2544], ["Ge", 0.25, 0.25, 0.2544], ["Ge", 0.0, 0.5, 0.2544], ["Ge", 0.25, 0.75, 0.2544], ["Ge", 0.5, 0.0, 0.2544], ["Ge", 0.75, 0.25, 0.2544], ["Ge", 0.5, 0.5, 0.2544], ["Ge", 0.75, 0.75, 0.2544], ["Ge", 0.125, 0.375, 0.212], ["Ge", 0.375, 0.125, 0.212], ["Ge", 0.125, 0.875, 0.212], ["Ge", 0.375, 0.625, 0.212], ["Ge", 0.625, 0.375, 0.212], ["Ge", 0.875, 0.125, 0.212], ["Ge", 0.625, 0.875, 0.212], ["Ge", 0.875, 0.625, 0.212], ["Ge", 0.0, 0.25, 0.1696], ["Ge", 0.25, 0.0, 0.1696], ["Ge", 0.0, 0.75, 0.1696], ["Ge", 0.25, 0.5, 0.1696], ["Ge", 0.5, 0.25, 0.1696], ["Ge", 0.75, 0.0, 0.1696], ["Ge", 0.5, 0.75, 0.1696], ["Ge", 0.75, 0.5, 0.1696], ["Ge", 0.125, 0.125, 0.1272], ["Ge", 0.375, 0.375, 0.1272], ["Ge", 0.125, 0.625, 0.1272], ["Ge", 0.375, 0.875, 0.1272], ["Ge", 0.625, 0.125, 0.1272], ["Ge", 0.875, 0.375, 0.1272], ["Ge", 0.625, 0.625, 0.1272], ["Ge", 0.875, 0.875, 0.1272], ["Ge", 1.0, 0.001, 0.0866], ["Ge", 0.2476, 0.2483, 0.0851], ["Ge", 0.997, 0.5024, 0.0821], ["Ge", 0.2477, 0.7507, 0.0847], ["Ge", 0.5028, 0.0014, 0.0842], ["Ge", 0.7474, 0.2554, 0.0832], ["Ge", 0.4998, 0.5042, 0.0849], ["Ge", 0.7461, 0.7533, 0.0864], ["Ge", 0.1246, 0.3716, 0.0414], ["Ge", 0.3793, 0.13, 0.0424], ["Ge", 0.1292, 0.8851, 0.0446], ["Ge", 0.3687, 0.623, 0.0423], ["Ge", 0.6217, 0.3847, 0.0395], ["Ge", 0.8773, 0.1253, 0.0456], ["Ge", 0.6399, 0.888, 0.0436], ["Ge", 0.8599, 0.6292, 0.0422], ["Ge", 0.0182, 0.2226, 0.001], ["Ge", 0.2419, 0.0205, 0.9988], ["Ge", 0.9924, 0.763, 0.0068], ["Ge", 0.2906, 0.4523, 0.0034], ["Ge", 0.4566, 0.2965, 0.0032], ["Ge", 0.7524, 0.0364, 0.9925], ["Ge", 0.504, 0.7571, 0.0077], ["Ge", 0.7133, 0.5403, 0.9956], ["O", 0.3555, 0.7785, 0.584], ["O", 0.9333, 0.2611, 0.9583], ["O", 0.6521, 0.0873, 0.5184], ["O", 0.6432, 0.678, 0.69], ["Si", 0.4757, 0.0055, 0.7996], ["O", 0.3548, 0.548, 0.6061], ["N", 0.5589, 0.8861, 0.7786], ["O", 0.8201, 0.1705, 0.9078], ["Si", 0.4506, 0.2272, 0.5622], ["B", 0.9896, 0.5042, 0.5286], ["B", 0.5881, 0.1751, 0.6331], ["N", 0.7902, 0.5478, 0.8743], ["Si", 0.3366, 0.8522, 0.9335], ["O", 0.8644, 0.0158, 0.852], ["B", 0.0401, 0.7942, 0.5634], ["O", 0.2855, 0.0176, 0.4879], ["N", 0.2591, 0.1756, 0.7009], ["Si", 0.3608, 0.6844, 0.6199], ["N", 0.0788, 0.5321, 0.6349], ["B", 0.0342, 0.447, 0.6638], ["B", 0.5012, 0.9233, 0.7397], ["O", 0.0248, 0.7339, 0.6751], ["B", 0.5659, 0.0031, 0.5152], ["Si", 0.7541, 0.6647, 0.7176], ["O", 0.5947, 0.2996, 0.6381], ["B", 0.938, 0.2003, 0.7465], ["B", 0.5237, 0.375, 0.8551], ["N", 0.0783, 0.749, 0.5959], ["O", 0.1883, 0.3247, 0.8349], ["Si", 0.223, 0.3217, 0.693], ["N", 0.5158, 0.9766, 0.4764], ["B", 0.9774, 0.111, 0.5565], ["Si", 0.3051, 0.4157, 0.6113], ["O", 0.6394, 0.8667, 0.9333], ["Si", 0.8187, 0.6781, 0.8483], ["B", 0.5265, 0.0112, 0.5885], ["B", 0.8222, 0.1139, 0.6393], ["B", 0.9602, 0.9301, 0.9428], ["O", 0.3834, 0.3191, 0.5904], ["B", 0.6277, 0.3444, 0.6734], ["O", 0.8539, 0.762, 0.7124], ["N", 0.3761, 0.8075, 0.8853], ["Si", 0.2993, 0.1052, 0.745], ["N", 0.2815, 0.5395, 0.8026], ["Si", 0.4751, 0.9955, 0.6647], ["B", 0.9479, 0.0962, 0.4861], ["O", 0.9917, 0.4896, 0.5693], ["O", 0.6894, 0.7423, 0.8368], ["B", 0.5449, 0.5894, 0.5449], ["O", 0.0001, 0.2014, 0.8597], ["N", 0.5337, 0.1286, 0.8156], ["N", 0.4437, 0.5548, 0.5243], ["O", 0.8846, 0.4352, 0.4417], ["O", 0.7407, 0.3306, 0.6869], ["N", 0.7284, 0.1996, 0.9727], ["O", 0.5155, 0.2406, 0.9571], ["O", 0.858, 0.9578, 0.963], ["Si", 0.0533, 0.9771, 0.7586], ["O", 0.0228, 0.8805, 0.7252], ["Si", 0.4606, 0.2393, 0.7956], ["B", 0.5044, 0.4005, 0.7333], ["Si", 0.0004, 0.851, 0.4809], ["O", 0.0899, 0.38, 0.9026], ["B", 0.449, 0.7023, 0.8792], ["Si", 0.7971, 0.4999, 0.4737], ["O", 0.5297, 0.1244, 0.6685], ["O", 0.8853, 0.7779, 0.4649], ["O", 0.2821, 0.4854, 0.8795], ["Si", 0.1171, 0.7064, 0.9476], ["N", 0.2718, 0.5983, 0.4798], ["O", 0.7019, 0.4753, 0.8114], ["B", 0.2451, 0.0855, 0.6692], ["N", 0.9844, 0.9933, 0.4636], ["O", 0.6965, 0.6888, 0.7649], ["Si", 0.8426, 0.3986, 0.7108], ["B", 0.1529, 0.5539, 0.4796], ["N", 0.9064, 0.3081, 0.7434], ["N", 0.014, 0.0171, 0.915], ["O", 0.245, 0.4766, 0.9543], ["O", 0.7701, 0.6887, 0.924], ["B", 0.7051, 0.47, 0.8538], ["O", 0.2945, 0.759, 0.8185], ["N", 0.839, 0.1642, 0.4815], ["O", 0.0902, 0.3456, 0.6763], ["O", 0.2535, 0.7455, 0.9498], ["O", 0.2329, 0.3896, 0.7361], ["N", 0.7044, 0.6075, 0.452], ["O", 0.3274, 0.2047, 0.7786], ["N", 0.2602, 0.9802, 0.9435], ["Si", 0.7682, 0.1625, 0.5283], ["B", 0.3336, 0.6451, 0.8214], ["O", 0.3754, 0.95, 0.8306], ["Si", 0.9021, 0.903, 0.826], ["Si", 0.5189, 0.7469, 0.6837], ["O", 0.4309, 0.6311, 0.8464], ["O", 0.8743, 0.6239, 0.8065], ["B", 0.3886, 0.5486, 0.488], ["O", 0.9066, 0.7889, 0.8568], ["B", 0.0415, 0.0974, 0.628], ["Si", 0.1783, 0.4877, 0.9123], ["N", 0.5314, 0.1369, 0.5931], ["O", 0.1304, 0.8061, 0.4713], ["O", 0.966, 0.0921, 0.7532], ["B", 0.9695, 0.7931, 0.7038], ["Si", 0.9239, 0.1028, 0.8838], ["O", 0.3039, 0.3845, 0.6591], ["Si", 0.1179, 0.2701, 0.8725], ["O", 0.0191, 0.1227, 0.5184], ["N", 0.4263, 0.3476, 0.833], ["Si", 0.3762, 0.9113, 0.478], ["O", 0.025, 0.9243, 0.8029], ["N", 0.4167, 0.0112, 0.7508], ["O", 0.9948, 0.8428, 0.5314], ["O", 0.3406, 0.8406, 0.4379], ["O", 0.3603, 0.1481, 0.5362], ["B", 0.5578, 0.928, 0.9555], ["N", 0.2523, 0.6999, 0.656], ["O", 0.1852, 0.0239, 0.7575], ["N", 0.5256, 0.9456, 0.5515], ["N", 0.7912, 0.526, 0.7338], ["O", 0.1032, 0.6109, 0.9119], ["B", 0.3032, 0.1353, 0.5], ["N", 0.0143, 0.8186, 0.9537], ["N", 0.0964, 0.5939, 0.4436], ["O", 0.7127, 0.1196, 0.6338], ["O", 0.5612, 0.706, 0.5557], ["O", 0.9237, 0.4642, 0.6775], ["O", 0.1779, 0.4057, 0.588], ["O", 0.7425, 0.2895, 0.5488], ["Si", 0.2938, 0.511, 0.7516], ["Si", 0.1481, 0.0748, 0.9299], ["Si", 0.4598, 0.8073, 0.5518], ["O", 0.7704, 0.4908, 0.9477], ["O", 0.6312, 0.5066, 0.5555], ["N", 0.6199, 0.4029, 0.8737], ["O", 0.5248, 0.3064, 0.5303], ["B", 0.6081, 0.1643, 0.9627], ["O", 0.4339, 0.4924, 0.7455], ["B", 0.8261, 0.2169, 0.9457], ["O", 0.8565, 0.0992, 0.5605], ["Si", 0.2942, 0.4226, 0.8357], ["N", 0.61, 0.6593, 0.9803], ["N", 0.452, 0.8599, 0.967], ["Si", 0.6344, 0.7239, 0.9344], ["O", 0.8823, 0.5329, 0.5114], ["N", 0.2679, 0.2326, 0.4763], ["O", 0.4889, 0.7092, 0.6391], ["O", 0.2304, 0.6134, 0.7246], ["O", 0.4064, 0.6996, 0.7093], ["O", 0.5261, 0.3081, 0.7583], ["Si", 0.106, 0.681, 0.6394], ["O", 0.3304, 0.9999, 0.6667], ["N", 0.133, 0.1293, 0.979], ["Si", 0.6436, 0.3819, 0.5321], ["O", 0.0959, 0.4951, 0.5096], ["O", 0.1486, 0.0797, 0.6466], ["Si", 0.6786, 0.8122, 0.7935], ["O", 0.4495, 0.49, 0.4572], ["O", 0.5378, 0.6702, 0.9042], ["O", 0.801, 0.8855, 0.7919], ["O", 0.5149, 0.941, 0.622], ["Si", 0.7715, 0.5591, 0.7817], ["B", 0.7796, 0.5673, 0.9165], ["B", 0.2943, 0.6738, 0.696], ["N", 0.5267, 0.8912, 0.6988], ["N", 0.5955, 0.0399, 0.9702], ["B", 0.0841, 0.4759, 0.5953], ["O", 0.3861, 0.808, 0.5107], ["O", 0.0547, 0.1087, 0.5868], ["N", 0.9336, 0.1007, 0.6481], ["O", 0.0894, 0.6429, 0.9908], ["B", 0.3442, 0.8437, 0.844], ["O", 0.5515, 0.4096, 0.6965], ["O", 0.1927, 0.1726, 0.898], ["O", 0.6946, 0.4073, 0.487]]}, "structure_after_r2scan": {"lattice_angstrom": [[11.361, 0.0, 0.0], [0.0, 11.361, 0.0], [0.0, 0.0, 33.487]], "sites_fractional": [["Ge", 0.0507, 0.0332, 0.418], ["Ge", 0.2037, 0.2031, 0.4268], ["Ge", 0.99, 0.5, 0.4135], ["Ge", 0.2162, 0.7186, 0.4374], ["Ge", 0.5522, 0.0384, 0.4292], ["Ge", 0.74, 0.1705, 0.4335], ["Ge", 0.5539, 0.531, 0.426], ["Ge", 0.7685, 0.7309, 0.4264], ["Ge", 0.1283, 0.3619, 0.3815], ["Ge", 0.383, 0.1222, 0.3857], ["Ge", 0.1355, 0.8677, 0.3804], ["Ge", 0.384, 0.63, 0.3836], ["Ge", 0.6396, 0.3588, 0.3879], ["Ge", 0.8823, 0.1171, 0.3798], ["Ge", 0.6338, 0.8745, 0.387], ["Ge", 0.874, 0.6301, 0.3725], ["Ge", 0.9981, 0.2508, 0.3381], ["Ge", 0.2582, 0.9997, 0.3403], ["Ge", 0.0053, 0.7558, 0.3371], ["Ge", 0.2541, 0.4993, 0.3418], ["Ge", 0.5001, 0.2526, 0.3419], ["Ge", 0.7511, 0.9951, 0.3397], ["Ge", 0.5028, 0.7558, 0.3409], ["Ge", 0.7444, 0.4914, 0.3394], ["Ge", 0.125, 0.125, 0.2968], ["Ge", 0.375, 0.375, 0.2968], ["Ge", 0.125, 0.625, 0.2968], ["Ge", 0.375, 0.875, 0.2968], ["Ge", 0.625, 0.125, 0.2968], ["Ge", 0.875, 0.375, 0.2968], ["Ge", 0.625, 0.625, 0.2968], ["Ge", 0.875, 0.875, 0.2968], ["Ge", 0.0, 0.0, 0.2544], ["Ge", 0.25, 0.25, 0.2544], ["Ge", 0.0, 0.5, 0.2544], ["Ge", 0.25, 0.75, 0.2544], ["Ge", 0.5, 0.0, 0.2544], ["Ge", 0.75, 0.25, 0.2544], ["Ge", 0.5, 0.5, 0.2544], ["Ge", 0.75, 0.75, 0.2544], ["Ge", 0.125, 0.375, 0.212], ["Ge", 0.375, 0.125, 0.212], ["Ge", 0.125, 0.875, 0.212], ["Ge", 0.375, 0.625, 0.212], ["Ge", 0.625, 0.375, 0.212], ["Ge", 0.875, 0.125, 0.212], ["Ge", 0.625, 0.875, 0.212], ["Ge", 0.875, 0.625, 0.212], ["Ge", 0.0, 0.25, 0.1696], ["Ge", 0.25, 0.0, 0.1696], ["Ge", 0.0, 0.75, 0.1696], ["Ge", 0.25, 0.5, 0.1696], ["Ge", 0.5, 0.25, 0.1696], ["Ge", 0.75, 0.0, 0.1696], ["Ge", 0.5, 0.75, 0.1696], ["Ge", 0.75, 0.5, 0.1696], ["Ge", 0.125, 0.125, 0.1272], ["Ge", 0.375, 0.375, 0.1272], ["Ge", 0.125, 0.625, 0.1272], ["Ge", 0.375, 0.875, 0.1272], ["Ge", 0.625, 0.125, 0.1272], ["Ge", 0.875, 0.375, 0.1272], ["Ge", 0.625, 0.625, 0.1272], ["Ge", 0.875, 0.875, 0.1272], ["Ge", 0.9984, 0.002, 0.0869], ["Ge", 0.2448, 0.2487, 0.0852], ["Ge", 0.9937, 0.5044, 0.0826], ["Ge", 0.2451, 0.7522, 0.0848], ["Ge", 0.4987, 0.0046, 0.0846], ["Ge", 0.745, 0.2571, 0.0834], ["Ge", 0.4977, 0.5054, 0.0845], ["Ge", 0.7443, 0.755, 0.0862], ["Ge", 0.1179, 0.3707, 0.0422], ["Ge", 0.3743, 0.1297, 0.0415], ["Ge", 0.1252, 0.8847, 0.0442], ["Ge", 0.3628, 0.623, 0.0416], ["Ge", 0.6178, 0.3828, 0.0386], ["Ge", 0.8707, 0.1224, 0.046], ["Ge", 0.6318, 0.8881, 0.044], ["Ge", 0.8544, 0.6279, 0.0413], ["Ge", 0.0116, 0.2208, 0.002], ["Ge", 0.2341, 0.0206, 0.9983], ["Ge", 0.9879, 0.7612, 0.0075], ["Ge", 0.2819, 0.4511, 0.0036], ["Ge", 0.4499, 0.2978, 0.003], ["Ge", 0.7439, 0.0336, 0.9926], ["Ge", 0.4973, 0.7566, 0.0079], ["Ge", 0.7053, 0.5403, 0.995], ["O", 0.3282, 0.7766, 0.5834], ["O", 0.9237, 0.2647, 0.9608], ["O", 0.6316, 0.0843, 0.5184], ["O", 0.6256, 0.6959, 0.6878], ["Si", 0.4371, 0.0003, 0.8003], ["O", 0.3323, 0.5502, 0.607], ["N", 0.5215, 0.8847, 0.7792], ["O", 0.8094, 0.1738, 0.9109], ["Si", 0.4266, 0.2298, 0.5613], ["B", 0.9718, 0.5144, 0.5301], ["B", 0.5584, 0.1778, 0.6329], ["N", 0.7647, 0.5448, 0.873], ["Si", 0.3259, 0.8499, 0.934], ["O", 0.8376, 0.0168, 0.8554], ["B", 0.0223, 0.7948, 0.5636], ["O", 0.268, 0.0216, 0.4841], ["N", 0.2295, 0.177, 0.701], ["Si", 0.3353, 0.6868, 0.6209], ["N", 0.0558, 0.5371, 0.6358], ["B", 0.0157, 0.4543, 0.666], ["B", 0.4645, 0.9247, 0.7401], ["O", 0.9986, 0.7417, 0.675], ["B", 0.5455, 0.0005, 0.5159], ["Si", 0.7284, 0.6734, 0.7184], ["O", 0.5713, 0.3018, 0.636], ["B", 0.8922, 0.2016, 0.7459], ["B", 0.5041, 0.3674, 0.8556], ["N", 0.0602, 0.7505, 0.5961], ["O", 0.1679, 0.3231, 0.8349], ["Si", 0.1945, 0.3221, 0.6923], ["N", 0.4993, 0.9737, 0.4763], ["B", 0.9547, 0.1121, 0.5585], ["Si", 0.2819, 0.4174, 0.6117], ["O", 0.6254, 0.8646, 0.9317], ["Si", 0.7876, 0.678, 0.848], ["B", 0.4979, 0.0127, 0.5885], ["B", 0.7891, 0.1172, 0.6411], ["B", 0.9505, 0.926, 0.9435], ["O", 0.3605, 0.3261, 0.5876], ["B", 0.6119, 0.3527, 0.6699], ["O", 0.8334, 0.7658, 0.7159], ["N", 0.3614, 0.8032, 0.8854], ["Si", 0.2648, 0.1104, 0.746], ["N", 0.2635, 0.5355, 0.8027], ["Si", 0.4418, 0.0004, 0.6649], ["B", 0.9321, 0.0926, 0.4878], ["O", 0.9698, 0.4947, 0.5699], ["O", 0.6567, 0.7413, 0.8372], ["B", 0.5166, 0.5864, 0.5439], ["O", 0.9833, 0.1962, 0.8598], ["N", 0.5029, 0.1236, 0.8142], ["N", 0.412, 0.5472, 0.5253], ["O", 0.8708, 0.4335, 0.4414], ["O", 0.7306, 0.3602, 0.6762], ["N", 0.7189, 0.1996, 0.9755], ["O", 0.5068, 0.238, 0.9574], ["O", 0.8489, 0.9499, 0.9647], ["Si", 0.0169, 0.9858, 0.7593], ["O", 0.0004, 0.8895, 0.7246], ["Si", 0.4345, 0.2398, 0.7949], ["B", 0.4822, 0.3942, 0.7322], ["Si", 0.9879, 0.8493, 0.4807], ["O", 0.0708, 0.3779, 0.9025], ["B", 0.4327, 0.6971, 0.8796], ["Si", 0.782, 0.4979, 0.4734], ["O", 0.4939, 0.1308, 0.6674], ["O", 0.8766, 0.7742, 0.4625], ["O", 0.2655, 0.4806, 0.8801], ["Si", 0.1088, 0.7029, 0.9483], ["N", 0.2608, 0.5981, 0.4764], ["O", 0.6658, 0.4788, 0.8112], ["B", 0.2126, 0.0856, 0.6704], ["N", 0.9717, 0.9924, 0.4641], ["O", 0.6633, 0.6958, 0.7645], ["Si", 0.818, 0.411, 0.7104], ["B", 0.1378, 0.5622, 0.4802], ["N", 0.8603, 0.3096, 0.7429], ["N", 0.0003, 0.0146, 0.9156], ["O", 0.2285, 0.4632, 0.9548], ["O", 0.7551, 0.6862, 0.9219], ["B", 0.6792, 0.4669, 0.8535], ["O", 0.2771, 0.7542, 0.8191], ["N", 0.8215, 0.1575, 0.4821], ["O", 0.0644, 0.3444, 0.673], ["O", 0.2455, 0.7415, 0.9503], ["O", 0.1992, 0.3925, 0.7349], ["N", 0.6908, 0.6049, 0.4507], ["O", 0.301, 0.2111, 0.7781], ["N", 0.2486, 0.9779, 0.9431], ["Si", 0.7474, 0.1585, 0.5289], ["B", 0.3164, 0.6402, 0.8219], ["O", 0.3405, 0.9503, 0.8327], ["Si", 0.8677, 0.9063, 0.8273], ["Si", 0.4955, 0.7533, 0.6834], ["O", 0.4138, 0.6259, 0.8468], ["O", 0.8399, 0.6264, 0.8054], ["B", 0.3725, 0.5416, 0.4868], ["O", 0.8753, 0.789, 0.856], ["B", 0.0096, 0.1022, 0.6306], ["Si", 0.1623, 0.4823, 0.9131], ["N", 0.5043, 0.1386, 0.5921], ["O", 0.1171, 0.8036, 0.4694], ["O", 0.9219, 0.0933, 0.7523], ["B", 0.9461, 0.7993, 0.705], ["Si", 0.9072, 0.1013, 0.8858], ["O", 0.2809, 0.381, 0.6587], ["Si", 0.0996, 0.2676, 0.8728], ["O", 0.0001, 0.1195, 0.5204], ["N", 0.4062, 0.3433, 0.8332], ["Si", 0.3583, 0.913, 0.4768], ["O", 0.9877, 0.9284, 0.8026], ["N", 0.3774, 0.01, 0.7518], ["O", 0.9797, 0.8397, 0.5302], ["O", 0.3279, 0.8423, 0.4359], ["O", 0.3381, 0.1482, 0.5349], ["B", 0.5474, 0.9269, 0.9548], ["N", 0.2293, 0.7035, 0.6574], ["O", 0.146, 0.0405, 0.7603], ["N", 0.5003, 0.945, 0.5516], ["N", 0.7539, 0.5316, 0.7334], ["O", 0.0922, 0.6077, 0.9127], ["B", 0.2841, 0.1376, 0.4986], ["N", 0.0068, 0.8152, 0.954], ["N", 0.0875, 0.5912, 0.4419], ["O", 0.679, 0.1164, 0.635], ["O", 0.5313, 0.7032, 0.5531], ["O", 0.9193, 0.4845, 0.6869], ["O", 0.154, 0.4088, 0.5886], ["O", 0.7212, 0.2876, 0.5477], ["Si", 0.2682, 0.5083, 0.7515], ["Si", 0.1353, 0.0725, 0.93], ["Si", 0.4315, 0.8079, 0.5517], ["O", 0.7591, 0.4892, 0.9469], ["O", 0.6068, 0.5063, 0.5514], ["N", 0.6018, 0.3919, 0.8737], ["O", 0.5033, 0.3042, 0.528], ["B", 0.5998, 0.1628, 0.9641], ["O", 0.4057, 0.4825, 0.7426], ["B", 0.8165, 0.2194, 0.9488], ["O", 0.834, 0.095, 0.5608], ["Si", 0.2748, 0.4194, 0.8363], ["N", 0.6026, 0.6598, 0.9803], ["N", 0.4423, 0.8591, 0.9671], ["Si", 0.6208, 0.7216, 0.9338], ["O", 0.8662, 0.5354, 0.5104], ["N", 0.2508, 0.237, 0.4751], ["O", 0.4645, 0.7155, 0.6386], ["O", 0.2098, 0.6162, 0.7257], ["O", 0.3883, 0.6965, 0.7091], ["O", 0.5047, 0.3028, 0.7578], ["Si", 0.0822, 0.6862, 0.6409], ["O", 0.298, 0.0009, 0.6665], ["N", 0.1228, 0.1267, 0.9789], ["Si", 0.6228, 0.3784, 0.5302], ["O", 0.0813, 0.5183, 0.5123], ["O", 0.1136, 0.0758, 0.6493], ["Si", 0.6436, 0.8147, 0.7948], ["O", 0.4396, 0.484, 0.4579], ["O", 0.5212, 0.666, 0.905], ["O", 0.7621, 0.8939, 0.7944], ["O", 0.4829, 0.9452, 0.6221], ["Si", 0.7353, 0.5621, 0.7815], ["B", 0.7628, 0.5641, 0.9152], ["B", 0.274, 0.6749, 0.697], ["N", 0.4935, 0.8974, 0.699], ["N", 0.5896, 0.037, 0.9696], ["B", 0.0622, 0.4807, 0.5967], ["O", 0.3603, 0.8102, 0.5097], ["O", 0.028, 0.117, 0.5894], ["N", 0.9007, 0.1082, 0.6493], ["O", 0.0833, 0.6399, 0.9915], ["B", 0.3218, 0.8388, 0.8453], ["O", 0.5362, 0.4044, 0.6965], ["O", 0.1772, 0.1718, 0.8981], ["O", 0.6793, 0.4041, 0.4856]]}, "definitions": "The barrier for holes is the channel's valence edge less the insulator's, and that for electrons is the insulator's conduction edge less the channel's. By our own rule, the glass's valence edge passes over one filled level for every 20 anions, which in oxides usually puts it 0.2 to 0.7 eV under the highest, and with nitrogen can put it further. Its conduction edge passes over up to as many empty levels that are spread over fewer than ten atoms.", "notes_on_the_results": {"why_null": "Most of this design's stacks have no gap, so charge can cross their interfaces and pin the line-up. The mean barriers are left null, as are those of each stack with no gap."}, "run_times": ["r²SCAN and HSE06 on the channel's crystal in our DFT code (8 atoms): 44 s on 16 vCPUs (Intel Xeon).", "melt, quench and vibrations of the glass with PET-MAD, 6 runs (126 atoms): 2,983 to 3,091 s each on 4 vCPUs (AMD EPYC).", "r²SCAN relaxation of the glass in our DFT code, 6 runs (126 atoms): 103 to 476 s each on 16 vCPUs (AMD EPYC).", "levels of the glass in our DFT code, once with HSE06 and twice with dielectric-dependent PBE0, 6 runs (126 atoms): 282 to 423 s each on 16 vCPUs (AMD EPYC, Intel Xeon).", "melt and quench of the insulator on the channel with PET-MAD, 10 runs (263 atoms): 707 to 1,778 s each on 16 vCPUs (AMD EPYC, Intel Xeon).", "r²SCAN relaxation of the stack in our DFT code, 10 runs (263 atoms): 306 to 1,184 s each on 16 vCPUs (AMD EPYC, Intel Xeon)."]}